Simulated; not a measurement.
{"conductor": "Cu (fcc)", "boundary": "Σ5 (310)[001] symmetric tilt boundary", "disorientation_deg": 36.9, "guest": "N", "series": ["The resistance that guests add to the Σ5 (310)[001] symmetric tilt boundary of Cu (fcc)", "The resistance that N adds to conductors' grain boundaries"], "method": "Landauer transmission at zero bias between two semi-infinite perfect crystals, from plane-wave PAW DFT in our DFT code, in r²SCAN, PBEsol and LAK (the meta-GGA of Lebeda, Aschebrock and Kümmel), all on one structure. The junction's potential comes from a slab of 85 atoms, with about 15 Å or more of each crystal, k-points that span 38 Å or more, a Gaussian smearing of 0.1 eV and no search for lower electronic states. Each crystal's potential comes from a bulk run of its own. The plane waves fade out smoothly around 510 eV in r²SCAN, 480 eV in PBEsol and 570 eV in LAK. The conductance per area, G, is averaged over the electrons' energies at 300 K, with the atoms at rest, and is summed over 707 inequivalent k-points in r²SCAN, which the program refined. With G₁ and G₂ the perfect crystals' ballistic conductances, the specific resistance is 1/G − (1/G₁ + 1/G₂)/2, a formula that takes the arriving electrons' directions to be randomised. 1 fΩ m² is 10⁻¹⁵ Ω m². Those sizes and methods are of the cell with 4.95 guests per nm². The clean boundary has the same cutoffs, in its own repeat.", "structure_found_by": "The clean boundary is flat, ordered and at 0 K. 1,189 trials on interatomic potentials, ranked by the learned potential PET-MAD, proposed its forms. r²SCAN relaxed the best in a periodic bicrystal, whose boundaries are about 12 Å apart, and this is the lowest that ended soundly, or the simplest that ties with it. It was then set between two perfect crystals at r²SCAN's lattice, which were held at the offset of that bicrystal's grains, and r²SCAN relaxed the 17 Å between them again, in a slab with about 7 Å or more of each. At 1.24 guests per nm², a learned potential proposed the guest's sites, r²SCAN relaxed 8 of them, and the lowest sound one was taken. Each denser cell starts from that site in a smaller repeat, with no new search, so it needn't be the lowest form at its coverage, and whether it would form wasn't calculated. Every cell was relaxed as a bicrystal with guests at one of its two boundaries, whose grains could part and slide, and then between perfect crystals as the clean one was. The guests are an ordered array, and not a random one. The dilute guest had no moment over 0.1 μB, so no cell has spin.", "tests": "On 15 ordered grain boundaries in 11 conductors, 25 Å of each crystal in the slab changed the resistance by at most 0.5%. Relaxing a region about 10 Å thicker around each of those boundaries changed its resistance by at most 2%. As a second code, SIESTA with TBtrans repeated 200 of our smaller ordered boundaries in PBEsol, on the same structures and by the same formula. Of those, 95 had a guest, and 183 were drawn at random. It gave no result on 2 more. Our DFT code's whole resistance differed from SIESTA's by a median 1.3%, and by at most 20%. In seven null tests, in which the guest was the host's own atom in a shaken supercell, the resistance came within 1.5% of the clean boundary's, and our margin for a real change is twice that. Without the refined run, what the guests add in the main method moved by a median 0.2% of the clean boundary's resistance, and by at most 3%, in 51 cells of 19 cases. A null test at copper's coherent twin was then 3.6% off, so without that run the margin is 7% at a boundary that reflects under a tenth.", "lab_check": "We found no usable measurement of what a known amount of an impurity adds to a boundary's resistance. On elemental metals' clean boundaries this method missed its lab check, as in earlier studies, since real polycrystals resisted up to several times as much.", "the_dilute_site": {"about": "In r²SCAN, PBEsol and RPBE, on r²SCAN's structures, scaled to each method's lattice, at a fixed length and at 0 K. A negative energy favours the boundary over the guest's lowest site in the bulk. In 20 tests, twice the area moved such an energy by about 0.04 eV on average (3 to 6% of the mean size), and by 0.2 eV at most. The lab check above isn't of these energies.", "sort": "an added atom", "distance_from_the_boundary's_plane_A": 0.12, "segregation_energy_eV": {"r²SCAN": -0.92, "PBEsol": -0.88, "RPBE": -0.7}}, "by_coverage": [{"guests_per_nm2": 1.24, "guests'_spacing_along_their_rows_and_between_those_A": [9.1, 8.8], "doubts": ["Some of these results are doubtful; see the notes after them."], "results": {"r²SCAN": {"specific_resistance_fOhm_m2": 0.348, "conductance_per_fOhm_m2": 0.8192, "perfect_crystal's_ballistic_conductance_per_fOhm_m2": 1.15, "percent_of_channels_reflected": 28.5, "program's_estimate_of_the_k_sum's_error_in_the_conductance_percent": 0.7}, "PBEsol": {"specific_resistance_fOhm_m2": 0.343, "conductance_per_fOhm_m2": 0.8236, "perfect_crystal's_ballistic_conductance_per_fOhm_m2": 1.15, "percent_of_channels_reflected": 28.2, "program's_estimate_of_the_k_sum's_error_in_the_conductance_percent": 0.6}, "LAK": {"specific_resistance_fOhm_m2": 0.354, "conductance_per_fOhm_m2": 0.8133, "perfect_crystal's_ballistic_conductance_per_fOhm_m2": 1.14, "percent_of_channels_reflected": 28.8, "program's_estimate_of_the_k_sum's_error_in_the_conductance_percent": 0.8}}, "clean_boundary's_specific_resistance_fOhm_m2": {"r²SCAN": 0.153, "PBEsol": 0.151, "LAK": 0.157}, "added_resistance_fOhm_m2": {"r²SCAN": 0.195, "PBEsol": 0.192, "LAK": 0.197}, "added_as_percent_of_the_clean": {"r²SCAN": 128, "PBEsol": 127, "LAK": 126}, "agreement": "All 3 methods with a value have it raise the resistance, by 126% to 128%.", "in_r²SCAN": {"guest's_neighbours_within_1.25_times_its_shortest_bonds_A": {"Cu": [1.95, 1.97, 1.97, 1.98, 1.99, 2.12, 2.41]}, "widening_over_the_clean_boundary_A": 0.09, "grains'_slide_from_the_start_A": 0.02, "largest_change_in_a_distance_under_3.5_A_from_the_start_A": 0.03, "guest's_Bader_charge_e": -1.26}, "notes_on_the_results": {"doubts": ["In r²SCAN and PBEsol and LAK this cell or the clean one lacks the second, refined self-consistent run, so their difference is less sure."]}}, {"guests_per_nm2": 2.47, "guests'_spacing_along_their_rows_and_between_those_A": [6.7, 6.1], "doubts": ["Some of these results are doubtful; see the notes after them."], "results": {"r²SCAN": {"specific_resistance_fOhm_m2": 0.55, "conductance_per_fOhm_m2": 0.7019, "perfect_crystal's_ballistic_conductance_per_fOhm_m2": 1.14, "percent_of_channels_reflected": 38.6, "program's_estimate_of_the_k_sum's_error_in_the_conductance_percent": 0.5}, "PBEsol": {"specific_resistance_fOhm_m2": 0.538, "conductance_per_fOhm_m2": 0.7088, "perfect_crystal's_ballistic_conductance_per_fOhm_m2": 1.15, "percent_of_channels_reflected": 38.2, "program's_estimate_of_the_k_sum's_error_in_the_conductance_percent": 0.5}, "LAK": {"specific_resistance_fOhm_m2": 0.561, "conductance_per_fOhm_m2": 0.6962, "perfect_crystal's_ballistic_conductance_per_fOhm_m2": 1.14, "percent_of_channels_reflected": 39.0, "program's_estimate_of_the_k_sum's_error_in_the_conductance_percent": 0.5}}, "clean_boundary's_specific_resistance_fOhm_m2": {"r²SCAN": 0.153, "PBEsol": 0.151, "LAK": 0.157}, "added_resistance_fOhm_m2": {"r²SCAN": 0.398, "PBEsol": 0.387, "LAK": 0.404}, "added_as_percent_of_the_clean": {"r²SCAN": 260, "PBEsol": 256, "LAK": 257}, "agreement": "All 3 methods with a value have it raise the resistance, by 256% to 260%.", "in_r²SCAN": {"guest's_neighbours_within_1.25_times_its_shortest_bonds_A": {"Cu": [1.93, 1.96, 1.98, 1.98, 1.99, 2.1]}, "widening_over_the_clean_boundary_A": 0.16, "grains'_slide_from_the_start_A": 0.08, "largest_change_in_a_distance_under_3.5_A_from_the_start_A": 0.36, "guest's_Bader_charge_e": -1.25}, "notes_on_the_results": {"doubts": ["In r²SCAN and PBEsol and LAK this cell or the clean one lacks the second, refined self-consistent run, so their difference is less sure."]}}, {"guests_per_nm2": 4.95, "guests'_spacing_along_their_rows_and_between_those_A": [3.6, 5.6], "doubts": ["Some of these results are doubtful; see the notes after them."], "results": {"r²SCAN": {"specific_resistance_fOhm_m2": 0.952, "conductance_per_fOhm_m2": 0.5474, "perfect_crystal's_ballistic_conductance_per_fOhm_m2": 1.14, "percent_of_channels_reflected": 52.1, "program's_estimate_of_the_k_sum's_error_in_the_conductance_percent": 0.6}, "PBEsol": {"specific_resistance_fOhm_m2": 0.911, "conductance_per_fOhm_m2": 0.5609, "perfect_crystal's_ballistic_conductance_per_fOhm_m2": 1.15, "percent_of_channels_reflected": 51.1, "program's_estimate_of_the_k_sum's_error_in_the_conductance_percent": 0.6}, "LAK": {"specific_resistance_fOhm_m2": 0.984, "conductance_per_fOhm_m2": 0.5371, "perfect_crystal's_ballistic_conductance_per_fOhm_m2": 1.14, "percent_of_channels_reflected": 52.9, "program's_estimate_of_the_k_sum's_error_in_the_conductance_percent": 0.7}}, "clean_boundary's_specific_resistance_fOhm_m2": {"r²SCAN": 0.153, "PBEsol": 0.151, "LAK": 0.157}, "added_resistance_fOhm_m2": {"r²SCAN": 0.8, "PBEsol": 0.76, "LAK": 0.827}, "added_as_percent_of_the_clean": {"r²SCAN": 523, "PBEsol": 503, "LAK": 527}, "agreement": "All 3 methods with a value have it raise the resistance, by 503% to 527%.", "in_r²SCAN": {"guest's_neighbours_within_1.25_times_its_shortest_bonds_A": {"Cu": [1.86, 1.86, 1.94, 2.01, 2.01, 2.12]}, "widening_over_the_clean_boundary_A": 0.37, "grains'_slide_from_the_start_A": 0.18, "largest_change_in_a_distance_under_3.5_A_from_the_start_A": 0.27, "guest's_Bader_charge_e": -1.26}, "notes_on_the_results": {"doubts": ["In r²SCAN and PBEsol and LAK this cell or the clean one lacks the second, refined self-consistent run, so their difference is less sure."]}}], "the_boundary": {"about": "In r²SCAN, for the clean boundary in the periodic bicrystal. A bond joins atoms within 3.05 Å. An atom is disturbed if its neighbours lie, as a root mean square, over a tenth of the shortest bond from their places in either grain.", "lattice_constants_A": [3.576, 3.576, 3.576], "energy_J_m2": 0.972, "excess_volume_A3_per_A2": 0.33, "repeat's_area_A2": 20.2, "the_boundary's_plane_is": "a mirror", "disturbed_atoms_per_nm2": 29.7, "net_bonds_missing_per_nm2": 14.8, "shortest_distances_A": {"bicrystal": {"Cu–Cu": 2.29}, "bulk": {"Cu–Cu": 2.53}}}, "structure_at_4.95_guests_per_nm2": {"guest's_place_among_the_atoms_between_counted_from_0": 14, "repeat_in_the_plane_A": [[3.5757, 0.0, 0.0], [0.0, 5.6536, 0.0]], "lower_crystal": {"fills_the_heights_below_A": 2.98, "vectors_A": [[-3.5757, 0.0, 0.0], [0.0, -5.6536, 0.0], [1.7878, -1.6961, 0.5654]], "atoms_A": [["Cu", 2.682, 4.807, 6.09]]}, "atoms_between_A": [["Cu", 0.894, 1.985, 3.26], ["Cu", 2.682, 0.29, 3.825], ["Cu", 0.894, 4.246, 4.386], ["Cu", 2.682, 2.546, 4.968], ["Cu", 0.894, 0.855, 5.521], ["Cu", 2.682, 4.82, 6.081], ["Cu", 0.894, 3.131, 6.635], ["Cu", 2.682, 1.414, 7.242], ["Cu", 0.894, 5.387, 7.798], ["Cu", 2.682, 3.724, 8.351], ["Cu", 0.894, 1.991, 8.853], ["Cu", 2.682, 0.288, 9.566], ["Cu", 0.894, 4.229, 10.06], ["Cu", 2.682, 2.562, 10.488], ["N", 2.682, 0.957, 11.574], ["Cu", 2.682, 4.608, 11.774], ["Cu", 0.894, 0.745, 12.027], ["Cu", 2.682, 2.422, 12.953], ["Cu", 0.894, 4.094, 13.445], ["Cu", 2.682, 0.112, 14.04], ["Cu", 0.894, 1.794, 14.589], ["Cu", 2.682, 3.514, 15.147], ["Cu", 0.894, 5.2, 15.735], ["Cu", 2.682, 1.244, 16.282], ["Cu", 0.894, 2.936, 16.855], ["Cu", 2.682, 4.63, 17.423], ["Cu", 0.894, 0.67, 17.994], ["Cu", 2.682, 2.362, 18.545], ["Cu", 0.894, 4.058, 19.116], ["Cu", 2.682, 0.103, 19.685], ["Cu", 0.894, 1.8, 20.25]], "upper_crystal": {"fills_the_heights_above_A": 20.528, "vectors_A": [[3.5757, 0.0, 0.0], [0.0, 5.6536, 0.0], [-1.7878, 1.6961, 0.5654]], "atoms_A": [["Cu", 2.682, 4.622, 17.419]]}}, "run_times": ["r²SCAN relaxation between two leads, in our DFT code, 2 runs (54 to 55 atoms): 10 to 11 s each on one H200.", "r²SCAN relaxation of a bicrystal and its third vector, in our DFT code, 4 runs (80 to 161 atoms): 11 to 13 s each on one H200.", "r²SCAN relaxation between two leads, in our DFT code, 2 runs (109 to 217 atoms): 161 to 567 s each on 32 vCPUs (AMD EPYC, Intel Xeon).", "r²SCAN transmission in our DFT code (337 atoms): 327 s on one H100.", "PBEsol transmission in our DFT code (337 atoms): 308 s on one H100.", "LAK transmission in our DFT code (337 atoms): 348 s on one H100.", "r²SCAN transmission in our DFT code, 3 runs (84 to 169 atoms): 353 to 3,318 s each on 32 vCPUs (AMD EPYC, Intel Xeon).", "PBEsol transmission in our DFT code, 3 runs (84 to 169 atoms): 1,004 to 1,454 s each on 32 vCPUs (AMD EPYC, Intel Xeon).", "LAK transmission in our DFT code, 3 runs (84 to 169 atoms): 719 to 4,790 s each on 32 vCPUs (Intel Xeon).", "r²SCAN relaxation of a bicrystal and its third vector, in our DFT code, 2 runs (40 to 41 atoms): 20 to 87 s each on 16 vCPUs (AMD EPYC)."]}